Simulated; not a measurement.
{"formula": "YAuSn", "space_group": "F-43m", "property": "surface energy and band edges", "of": {"face": "(1 0 0)", "termination": "half a plane of Au, with YSn at 1.67 Å beneath it as cut"}, "method": {"name": "r²SCAN on a slab, with HSE06 for the band edges that are marked so", "program": "dft", "known_error": "In our tests on ten faces, ionisation energies were on average 0.4 eV off in HSE06 and 0.8 in r²SCAN, and up to 1.1 and 1.7 too low (MgO), and seven faces' affinities 0.3 and 0.4 eV off on average, and up to 0.9 and 1.2; the surface energy is untested."}, "notes": ["The band edges given are the crystal's own.", "The surface stress is rough: in our test on one face of a metal, it went from 0.8 to 1.9 N/m with the mesh and the thickness.", "The cut leaves half of one plane on each side, and a face that ends in a whole plane can have very different values.", "The cut breaks 8.9 Au–Sn (2.90 Å), 8.9 Y–Au (2.90 Å) and 8.9 Y–Sn (3.35 Å) bonds per nm², for the two new faces together.", "The slab is bare and stoichiometric. A learned potential (PET-OMat) chose its cut and starting positions, from which r²SCAN relaxed it, with its middle held. A reconstruction may have been missed.", "The remaining notes are on the crystal's structure and ground state.", "In an intermetallic compound, boride, carbide or silicide of a transition metal, the gap in r²SCAN can be too wide as well as too narrow.", "With spin–orbit coupling a gap in r²SCAN is usually too narrow, so it needn't be nearer the real one than the gap without."], "caution": "Some of these results are doubtful; see the notes after them.", "structure": {"cell": {"a": 6.697}, "sites": [["Y", "4a", 0, 0, 0], ["Au", "4c", 0.25, 0.25, 0.25], ["Sn", "4b", 0.5, 0.5, 0.5]], "relaxed_in": "r²SCAN", "starting_structure": "a calculated one from the Alexandria database", "slab": {"atoms": 42, "thickness_A": 23.4, "surface_cell": {"a": 6.7, "b": 6.7, "gamma": 90.0}}}, "values": {"surface_energy_J_per_m2": 1.2, "ionisation_energy_eV": 3.85, "electron_affinity_eV": 3.72, "ionisation_energy_hse06_eV": 3.84, "electron_affinity_hse06_eV": 3.65, "work_function_eV": 3.7, "gap_at_face_eV": 0.0, "tensile_surface_stress_averaged_over_directions_N_per_m": 0.2, "outer_atoms_move_out_from_slab_middle_A": {"Au": -0.55}}, "ground_state": {"method": "r²SCAN", "program": "dft", "energy_above_hull_meV_per_atom": 0, "magnetic_order": "none"}, "notes_on_the_results": {"notes": ["The face has states of its own at the Fermi level. Moments or a larger reconstruction could open a gap and lower the energy.", "HSE06 was run on a mesh that is coarse for a slab with no gap, so its band edges are less sure.", "The values leave out spin–orbit coupling, which takes the crystal's gap from 0.13 to 0.00 eV, and can move both band edges. If it inverts the bands, the real face may have states that cross the gap.", "The remaining notes are on the crystal's structure and ground state.", "Spin–orbit coupling takes the ground state's density of states at the Fermi level from 0.00 to 0.03 per eV per atom."]}, "run_times": {"this_property": ["The learned potential PET-OMat, first guess at the structure, which DFT may not use (3 atoms): 7 s on 4 vCPUs (AMD EPYC).", "The learned potential PET-OMat, screening and relaxations of candidate slabs, 4 runs (at most 128 atoms): from 31 s (1 face) to 2.4 min (8 faces) on 16 vCPUs (AMD EPYC), summing to 4.3 min.", "r²SCAN single point, 13 runs: from 14 s (3 atoms, 324 k-points) to 2.2 min (3 atoms, 3,024 k-points) on 4 vCPUs (Intel Xeon), summing to 12 min.", "r²SCAN single point, 14 runs: from 23 s (18 atoms, 144 k-points, cell with vacuum) to 8.5 min (66 atoms, 42 k-points, cell with vacuum) on 16 vCPUs (Intel Xeon), summing to 37 min.", "r²SCAN relaxation in a fixed cell, 8 runs (cell with vacuum): from 19 s (42 atoms, 16 k-points, 2 steps) to 5.1 min (48 atoms, 20 k-points, 4 steps) on 16 vCPUs, summing to 15 min.", "r²SCAN single point with band energies (42 atoms, 25 k-points, bands at 16 k-points, cell with vacuum): 62 s on 16 vCPUs (Intel Xeon).", "r²SCAN single point with band energies (3 atoms, 6×6×6 k-mesh, bands at 1 k-point): 6 s on 4 vCPUs (Intel Xeon).", "HSE06 single point, 4 runs: from 9 s (3 atoms, 6×6×6 k-mesh) to 14 min (48 atoms, 9 k-points, cell with vacuum) on 16 vCPUs, summing to 18 min.", "Together these used 21 vCPU-hours.", "These runs were for 6 cuts of its faces together."]}}